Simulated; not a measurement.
{"formula": "Zr2Rh", "space_group": "Pnma", "property": "orbital make-up of the electronic states", "method": {"name": "r²SCAN, with Löwdin's projections of the states", "program": "our DFT code", "known_error": "In our tests on 61 crystals, our DFT code and VASP agreed within 0.05 eV on a centre and 1 point on a share nine times in ten, but another choice of orbitals often changes a share by 10 to 60% of itself, and typically moves a centre by 0.1 eV, or by 0.3 for an early metal's d and 0.7 for a metal's p."}, "notes": ["Our DFT code projects the states on free atoms' orbitals, made orthogonal by Löwdin's method, and our own script averages over energy, so counts and shares are approximate.", "A shell's centre is the mean energy of the middle 80% of its filled states, over all its element's atoms, and its marks are the means around their 10% and 90% points. Its count includes its share of the bonds, so a formally empty shell has one too.", "Energies are from the Fermi level, and states are counted down to −12 eV, or −17 for Zr 4d. A shell may have gaps between its marks, so its centre is a mean and needn't be a level. Weight in a distant band can pull a mark far out, and the centre too.", "Densities of states are of both spins, and are converged to about 5%, except beside narrow peaks and in dips. Those at the Fermi level are averaged over about 0.1 eV, so beside a steep edge they take in its tail.", "The rest of the states lies in shells that aren't named, such as most elements' outer s, or in no orbital, as between the atoms. Most metals' empty p shells aren't projected on, so their neighbours' counts and shares take in part of that weight."], "structure": {"cell": {"a": 6.538, "b": 4.568, "c": 8.145}, "sites": [["Zr", "4c", 0.0087, 0.25, 0.1752], ["Zr", "4c", 0.1524, 0.25, 0.588], ["Rh", "4c", 0.2461, 0.25, 0.9162]], "relaxed_in": "r²SCAN", "starting_structure": "a calculated one from the Alexandria database"}, "values": {"filled_shells": {"Zr 4d": {"electrons_per_atom": 3.0, "centre_eV": -2.1, "lower_mark_eV": -4.0, "upper_mark_eV": -0.3}, "Rh 4d": {"electrons_per_atom": 8.2, "centre_eV": -3.22, "lower_mark_eV": -4.0, "upper_mark_eV": -2.2}}, "states_at_the_fermi_level_per_eV_per_atom": 0.77, "mean_states_per_eV_per_atom_in_ranges_from_the_fermi_level": {"−1.5 to 0 eV": 0.81, "−0.3 to 0 eV": 0.79, "0 to 0.3 eV": 0.67, "0 to 1.5 eV": 1.15}, "shares_at_the_fermi_level_percent": {"Zr 4d": 69, "Rh 4d": 13, "the rest": 18}, "states_at_the_fermi_level_per_eV_per_atom_of_its_element": {"Zr 4d": 0.8, "Rh 4d": 0.29}}, "ground_state": {"method": "r²SCAN", "program": "our DFT code", "energy_above_hull_meV_per_atom": 0, "magnetic_order": "none"}, "notes_on_the_results": {"notes": ["Within 1.5 eV of the Fermi level the density of states, per eV and atom and averaged over about 0.1 eV, is highest (1.75) at +1.00 eV. Within 1.5 eV of the Fermi level it is lowest (0.52) at the lower end of that range."]}, "run_times": {"this_property": ["Our DFT code, r²SCAN single point with density of states (12 atoms, 240 k-points, 1,200-point k-mesh for the density of states): 37 s on 16 vCPUs (Intel Xeon)."]}}